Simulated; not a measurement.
{"formula": "KH2SI", "space_group": "Pmma", "property": "band gap", "method": {"name": "HSE06, without phonons or spin–orbit coupling, but for the values that name the coupling", "program": "dft", "known_error": "In our tests on crystals other than halides to which it gave 4 to 6 eV, HSE06 missed 14 measured band gaps by 0.4 eV on average, nearly always too narrow, and 28 edges of absorption by as much, either way."}, "notes": ["The change that spin–orbit coupling makes to the gap is from HSE06 made self-consistent with it.", "Coordinates of k are in the reciprocal axes of the conventional cell."], "structure": {"cell": {"a": 9.267, "b": 4.915, "c": 6.459}, "sites": [["K", "2a", 0, 0, 0], ["H", "4k", 0.25, 0.1989, 0.5043], ["S", "2e", 0.25, 0, 0.3591], ["I", "2f", 0.25, 0.5, 0.8665]], "relaxed_in": "r²SCAN+rVV10", "starting_structure": "a calculated one, made by putting other elements into a structure from the Materials Project or the Crystallography Open Database and relaxing it with the learned potential PET-OMat"}, "values": {"band_gap_eV": 4.97, "gap_type": "indirect, but nearly direct", "valence_top_at": "zone-boundary point k = (0.5, 0, 0)", "conduction_bottom_at": "Γ", "least_direct_gap_eV": 4.98, "least_direct_gap_at": "Γ", "band_gap_with_spin_orbit_eV": 4.71, "gap_type_with_spin_orbit": "direct, or nearly so", "least_direct_gap_with_spin_orbit_eV": 4.71}, "ground_state": {"method": "r²SCAN+rVV10", "program": "dft", "energy_above_hull_meV_per_atom": 37, "band_gap_eV": 4.39, "band_gap_with_spin_orbit_eV": 4.16, "magnetic_order": "none"}, "run_times": {"this_property": ["HSE06 single point with band energies, 2 runs (10 atoms): 5 s (16 k-points, bands at 5 k-points) and 10 s (18 k-points, bands at 1 k-point) on 16 vCPUs.", "HSE06+SOC single point with band energies (10 atoms, 18 k-points, bands at 1 k-point): 36 s on 16 vCPUs (Intel Xeon).", "Together these used 14 vCPU-minutes."]}}